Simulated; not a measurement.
{"formula": "BaCd2SbAs", "space_group": "P3m1", "property": "electric field gradients and quadrupole couplings", "method": {"name": "r²SCAN+rVV10", "program": "dft", "known_error": "In our tests on 74 crystals, 83 quadrupole couplings of various elements lay typically 10% from the measured ones, and within 25% four times in five, though small ones can be far off."}, "notes": ["The gradients are for atoms at rest. Vzz is the tensor's principal value of largest size. A coupling is the size of eQVzz/h, for the isotope's tabulated quadrupole moment Q (Stone, IAEA, INDC(NDS)-0833, 2021). A site's number counts its element's sites in the structure's order.", "Spin–orbit coupling is left out, which can move the gradients at and beside Sb. In our tests it moved some heavy elements' by next to nothing, and Bi's in Bi₂Se₃ by over half."], "caution": "The crystal's structure or ground state is in some doubt; see the notes after the results.", "values": {"sites": {"Ba": {"Vzz_1e21_V_per_m2": -0.42, "asymmetry": 0.0, "isotope": "137Ba", "quadrupole_coupling_size_MHz": 2.41, "highest_NQR_line_MHz": 1.2}, "Cd1": {"Vzz_1e21_V_per_m2": 0.02}, "Cd2": {"Vzz_1e21_V_per_m2": 2.0, "asymmetry": 0.0}, "Sb": {"Vzz_1e21_V_per_m2": 0.14, "asymmetry": 0.0, "isotope": "121Sb", "quadrupole_coupling_size_MHz": 1.82, "highest_NQR_line_MHz": 0.546}, "As": {"Vzz_1e21_V_per_m2": -4.53, "asymmetry": 0.0, "Vzz_axis": "along c (towards a neighbouring Cd)", "isotope": "75As", "quadrupole_coupling_size_MHz": 34.0, "highest_NQR_line_MHz": 17.0}}}, "structure": {"cell": {"a": 4.659, "c": 7.891}, "sites": [["Ba", "1a", 0, 0, 0], ["Cd", "1b", "1/3", "2/3", 0.3478], ["Cd", "1c", "2/3", "1/3", 0.6041], ["Sb", "1b", "1/3", "2/3", 0.7215], ["As", "1c", "2/3", "1/3", 0.2463]], "relaxed_in": "r²SCAN+rVV10", "starting_structure": "a calculated one from the Open Quantum Materials Database"}, "ground_state": {"method": "r²SCAN+rVV10", "program": "dft", "energy_above_hull_meV_per_atom": 16, "magnetic_order": "none"}, "notes_on_the_results": {"notes": ["By Löwdin's projections, As's p orbital along the axis of Vzz holds 1.51 electrons, and the two across it 1.44 each on average. These counts move charge from anions to cations, so they compare only between sites with like neighbours, and to about 0.03 electron. In our tests an imbalance of under 0.2 electron followed the gradient poorly.", "At Ba, Cd1, Cd2 and Sb, a coarser mesh of k-points may change the gradient by up to a quarter, or by 0.04 × 10²¹ V/m² where it is small.", "At Cd1 the asymmetry comes out as 0.00. Only Vzz is given as a value, and it shows only that the gradient is near zero, since in a metal so small a one may be mostly the k-mesh's noise.", "The remaining notes are on the crystal's structure and ground state.", "The ground state's bands, in r²SCAN+rVV10, touch or overlap only slightly, and that functional can close a real gap."]}, "run_times": {"this_property": ["r²SCAN+rVV10 single point with electric field gradients, 2 runs (5 atoms): 14 s (1,536 k-points) and 23 s (3,300 k-points) on 16 vCPUs (Intel Xeon).", "r²SCAN+rVV10 single point (5 atoms, 756 k-points): 42 s on 4 vCPUs (Intel Xeon).", "Together these used 13 vCPU-minutes."]}}